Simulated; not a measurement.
{"formula": "Cs2U(BO3)2", "space_group": "R-3m", "property": "effective masses", "method": {"name": "r²SCAN+U without spin–orbit coupling or phonons, as the bare bands' conductivity masses, averaged over each edge's carriers at 300 K", "program": "The DFT code and BoltzTraP2 26.3.1"}, "notes": ["A carrier's mass is the harmonic mean over directions.", "The distance to the next band is the least at one k-point, among the states within 0.1 eV of the edge.", "The masses are averaged over magnetic domains.", "A density-of-states mass is that of one band with both spins which would hold as many carriers.", "The moments are held in their order, which a real crystal may have lost at 300 K. Another order, even of nearly the same energy, can halve or double a heavy mass.", "Values are capped at 50 mₑ. A heavier mass is only rough, and the interpolation's noise can make it far too light.", "These masses can depend strongly on the U, and with the same U two codes differed by a quarter in one of our tests. Real carriers in such a crystal may hop as small polarons, which are left out.", "In reality an actinide's 5f bands are much changed by spin–orbit coupling and by correlation, which are left out, so the figures for any edge that is made of them are only a rough guide.", "Coordinates of k are in the reciprocal axes of the conventional cell.", "The remaining notes are on the crystal's structure and ground state.", "The ground state's moments on uranium are the spins alone, without the orbital moments that spin–orbit coupling brings. The real moments on uranium, and their order, may be quite different, or they may vanish.", "In our tests on UO₂, CeO₂ and CeF₃, the gap in r²SCAN+U was about 1 to 3 eV too narrow (against the measured gaps in Chen and Kaltsoyannis, J. Phys. Chem. C 126, 11426, 2022; Lukens et al., Chemical Science, 2023; and Itoh et al., Journal of Luminescence, 2009).", "r²SCAN+U can choose the wrong magnetic order, or give one to a crystal that really has none."], "caution": "Some of these results are doubtful; see the notes after them.", "values": {"electron_mass_mₑ": 2.7, "electron_masses_by_direction_mₑ": {"in the ab plane": 2.1, "along c": 5.6}, "electron_density_of_states_mass_mₑ": 1.7, "effective_density_of_conduction_states_at_300_K_per_cm3": 5.3e+19, "conduction_bottom_at": "zone-boundary point k = (0, 0, 1.5)", "distance_to_the_next_conduction_band_of_its_spin_eV": 0.4, "distance_to_the_conduction_bottom_of_the_other_spin_eV": 0.86, "hole_mass_mₑ": 9.1, "hole_masses_by_direction_mₑ": {"in the ab plane": 6.1, "along c": "over 50"}, "hole_density_of_states_mass_mₑ": 6.0, "effective_density_of_valence_states_at_300_K_per_cm3": 3.7e+20, "valence_top_at": "zone-boundary point k = (0, 0.5, 1)", "distance_to_the_next_valence_band_of_its_spin_eV": 0.21, "distance_to_the_valence_top_of_the_other_spin_eV": 1.86}, "structure": {"cell": {"a": 5.62, "c": 20.441}, "sites": [["Cs", "6c", 0, 0, 0.212], ["U", "3a", 0, 0, 0], ["B", "6c", 0, 0, 0.3958], ["O", "18h", 0.1421, 0.8579, 0.6034]], "relaxed_in": "r²SCAN+U (U = 1 eV on uranium)", "starting_structure": "a calculated one from the Alexandria database"}, "ground_state": {"method": "r²SCAN+U", "program": "dft", "energy_above_hull_meV_per_atom": 17, "magnetic_order": "ferromagnetic", "kind_of_order_is_decided_in_this_method": false}, "notes_on_the_results": {"notes": ["Holes, whose edge lies at the zone-boundary point k = (0, 0.5, 1): 6.12 mₑ in the ab plane and 430 along c, with a harmonic mean of 9.12. Their density-of-states mass, that of one band with both spins which would hold as many carriers as all their valleys do, is 6.00 mₑ. At the edge's own wavevector, the next band of its spin lies 0.39 eV lower. Among the states within 0.1 eV of the edge, that vertical distance falls to about 0.21 eV. The other spin's edge lies about 1.86 eV lower.", "The gap of these bands, 1.68 eV, is well under HSE06's, 3.05, so their edges may be other states than the real ones, or have other shapes.", "The remaining notes are on the crystal's structure and ground state.", "The magnetic order is undecided, since the lowest states are too close to rank with confidence.", "The gap depends on the order: in r²SCAN+U and on the same k-points, another state, with opposed spins and no net moment, has a gap that is 0.24 eV wider.", "An order of the f orbitals strains the crystal by up to 0.4% and shifts atoms by up to 0.01 Å, which is averaged out in the structure that is given."], "on_the_method": {"known_error": "We have no test on magnets or on bands as narrow as its holes', whose masses depend strongly on the functional and the U, and whose real carriers often hop as small polarons."}}, "run_times": {"this_property": ["r²SCAN+U single point with band energies, 5 runs (11 atoms, 192 k-points, spin-polarised): from 23 s (bands at 86 k-points) to 82 s (bands at 320 k-points) on 16 vCPUs (Intel Xeon), summing to 4.3 min.", "BoltzTraP2, band interpolation and Boltzmann transport (11 atoms, 4 bands, 358 irreducible k-points): 8 s on 4 vCPUs (AMD EPYC).", "Together these used 69 vCPU-minutes."]}}